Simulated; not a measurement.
{"formula": "Tl3MgPu2S6", "space_group": "C2/m", "property": "magnetic ground state among collinear orders", "method": {"name": "r²SCAN+rVV10", "program": "dft", "known_error": "On compounds of Ce, Yb and the actinides in our tests, it told rightly whether a magnet has a net moment or is an antiferromagnet in 29 of 41, and gave moments to 30 of 43 that have no magnetic order."}, "notes": ["The moments are spins alone, and a site's is that within a sphere whose radius is about 0.4 of its atom's shortest bond.", "A label such as S1 counts that element's sites, in the structure's order.", "The values with spin–orbit coupling rest on a further run, with no atom moved and the spins started along c. All the others leave it out. A small change in an actinide's spin doesn't show that the coupling matters little.", "The polarisation is averaged over about 0.1 eV.", "A partly filled 5f shell has several states in r²SCAN, and a calculation can end in one that is up to 0.1 eV per atom above the lowest, with another gap and another ranking of the magnetic orders.", "The moments on plutonium are the spins alone, without the orbital moment, which opposes the spin and is usually as large or larger. The real moments on plutonium, and their order, may be quite different, or they may vanish. With five 5f electrons plutonium's real moment is about 1 μB at most, and with six it is zero, so a larger spin here doesn't mean a larger real moment.", "r²SCAN+rVV10 can give a metal moments that are too large, or that the real one lacks, and can choose the wrong order."], "caution": "Some of these results are doubtful; see the notes after them.", "values": {"magnetic_order": "ferromagnetic", "kind_of_order_is_decided_in_this_method": false, "net_moment_μB_per_formula_unit": 9.0, "magnetisation_T": 0.35, "site_moments_μB": {"Pu": 4.38, "S1": -0.07, "S2": -0.07}, "spin_polarisation_at_fermi_level_percent": 100, "whole_band_gap_of_the_insulating_spin_eV": 1.92, "with_spin_orbit": {"sizes_of_spin_moments_μB": {"Pu": 4.19}, "net_spin_moment_μB_per_formula_unit": 8.7}, "without_it_on_the_same_k_points": {"sizes_of_spin_moments_μB": {"Pu": 4.39}, "net_spin_moment_μB_per_formula_unit": 9.0}, "list_of_orders_from_another_structure_or_filling": [{"order": "spins opposed in half of the Pu–Pu pairs at 3.96 Å, none at 3.98 Å and all at 7.76 Å", "energy_meV_per_magnetic_atom": -20}, {"order": "spins opposed in half of the Pu–Pu pairs at 3.96 Å, none at 3.98 Å and half at 7.76 Å", "energy_meV_per_magnetic_atom": -9.7}, {"order": "spins opposed in none of the Pu–Pu pairs at 3.96 Å, none at 3.98 Å and all at 7.76 Å", "energy_meV_per_magnetic_atom": -1.2}, {"order": "spins opposed in none of the Pu–Pu pairs at 3.96 Å, all at 3.98 Å and all at 7.76 Å", "energy_meV_per_magnetic_atom": -0.9}, {"order": "parallel spins", "energy_meV_per_magnetic_atom": 0}, {"order": "spins opposed in all of the Pu–Pu pairs at 3.96 Å, none at 3.98 Å and none at 7.76 Å", "energy_meV_per_magnetic_atom": 10.8}]}, "structure": {"cell": {"a": 6.899, "b": 11.876, "c": 7.747, "beta": 107.03}, "sites": [["Tl", "2a", 0, 0, 0], ["Tl", "4g", 0, 0.3333, 0], ["Mg", "2d", 0, 0.5, 0.5], ["Pu", "4h", 0, 0.1666, 0.5], ["S", "4i", 0.2391, 0, 0.6959], ["S", "8j", 0.2292, 0.3366, 0.697]], "relaxed_in": "r²SCAN+rVV10", "starting_structure": "a calculated one from the Alexandria database"}, "ground_state": {"method": "r²SCAN+rVV10", "program": "dft", "energy_above_hull_meV_per_atom": 25}, "notes_on_the_results": {"notes": ["By their coarse meshes of k-points, the list's energies can be several meV off.", "The magnetic order is undecided, since the lowest states are too close to rank with confidence. One of them has opposed spins and no net moment, and the values are for another.", "This is the lowest state found from 11 collinear starts. The list's distances and energies, per Pu, are from rougher runs with fewer k-points, on the structure to which parallel spins first relaxed. With the two compared states relaxed and with the full k-points, the best other state lies 2.5 meV per Pu higher. The list leaves out further states, from −0.8 up.", "Parallel spins gain 25 meV per Pu by a distortion that changes the crystal's symmetry, to which an opposed order led, and the comparison allows for that. Much of that gain may come from another filling of the f orbitals, and not from the atoms' moves.", "A distortion to a lower symmetry shifts atoms by up to 0.02 Å, which is averaged out in the structure that is given.", "The list is from before parallel spins gained 25 meV per Pu, so its differences hold much of that gain, and aren't couplings of the spins.", "The ground state's Fermi level lies less than 0.1 eV above a gap of about 0.4 eV, with 1 electron between them for every 12 atoms. It is a half-metal, with its gap in the minority spin. r²SCAN puts the filled 5f levels of plutonium too high and the empty ones too low, which can close a gap, and then makes its magnetic order and spin polarisation unreliable."]}}